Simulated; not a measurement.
{"formula": "CuSi", "space_group": "Immm", "property": "electron–phonon coupling and superconductivity", "method": {"name": "Harmonic phonons and their coupling to the electrons by linear response in r²SCAN, without spin–orbit coupling, and then the isotropic Eliashberg equations, with an assumed μ* of 0.13, the conventional value (arXiv:cond-mat/9604124), which we take at the phonons' root mean square energy", "program": "dft", "known_error": "In our tests on 39 superconductors it gave 0.3 to 5.5 times the measured transition temperature, and typically 1.3 times, on 20 its λ was typically 1.5 times the value inferred from experiment, and a few metals that hardly superconduct, or don't, got transitions of up to 12 K."}, "notes": ["The mesh of phonons stands for a supercell 12 Å wide. The electrons' smearing of 0.4 eV, with which the phonons were calculated, can hide a weak charge-density wave. For the sums over the Fermi surface, the phonons and their coupling were interpolated onto a much denser mesh.", "A transition temperature of zero means that none was found down to 0.1 K."], "caution": "Some of these results are doubtful; see the notes after them.", "values": {"electron_phonon_coupling_lambda": 0.3, "lambda_by_the_element_that_moves": {"Cu": 0.16, "Si": 0.14}, "three_lowest_branches_share_of_lambda_percent": 38, "most_strongly_coupled_share_of_the_zone_that_gives_half_of_lambda_percent": 40, "superconducting_temperature_K": 0.0, "superconducting_temperature_at_other_mu_star_K": {"0.10": 0, "0.16": 0}, "superconducting_temperature_anisotropic_K": 0.0, "sommerfeld_coefficient_with_phonon_enhancement_mJ_per_K2_per_mol_of_formula_units": 1.5, "states_of_both_spins_at_fermi_level_per_eV_per_atom": 0.24, "plasma_energy_eV": 6.6, "root_mean_square_fermi_speed_1e6_m_per_s": 0.97, "coupling_weighted_logarithmic_mean_phonon_energy_meV": 21, "coupling_weighted_root_mean_square_phonon_energy_meV": 28, "lambda_times_mean_square_phonon_energy_meV2": 240, "phonon_energy_below_which_half_of_lambda_lies_meV": 19, "highest_phonon_energy_meV": 52}, "structure": {"cell": {"a": 2.512, "b": 3.641, "c": 12.084}, "sites": [["Cu", "4i", 0, 0, 0.1817], ["Si", "4i", 0, 0, 0.4007]], "relaxed_in": "r²SCAN", "starting_structure": "a calculated one from the Alexandria database"}, "ground_state": {"method": "r²SCAN", "program": "dft", "energy_above_hull_meV_per_atom": 127, "magnetic_order": "none"}, "notes_on_the_results": {"notes": ["With an eighth of the points on the mesh for the Fermi surface, λ comes out within 1%. The full mesh's density of states is within 3% of the converged one. The phonons' own mesh wasn't refined. The phonons were calculated directly at none of the wavevectors that would double the primitive cell, so an instability there could be missed."]}, "run_times": {"this_property": ["r²SCAN single point (4 atoms, 200 k-points): 4 s on 4 vCPUs (Intel Xeon).", "r²SCAN relaxation (4 atoms, 675 k-points, 6 steps): 12 s on 4 vCPUs (Intel Xeon).", "r²SCAN relaxation (4 atoms, 3,840 k-points, 5 steps): 20 s on 16 vCPUs (Intel Xeon).", "r²SCAN DFPT electron–phonon coupling with its ground state, Boltzmann resistivity and Eliashberg equations (4 atoms, 675 k-points, 25-point q-mesh, 12,800-point fine k- and q-mesh): 15 min on 60 vCPUs (Intel Xeon).", "Together these used 15 vCPU-hours."]}}